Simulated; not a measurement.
{"formula": "CoGe", "space_group": "P2_13", "property": "a calculation that gave no result", "of": {"calculation": "a slab", "settings": {"faces": 3, "most_electrons": 2100, "hybrid_electrons": 1200, "states": true, "thickness": 12, "hybrid": false}, "face": "(1 1 0)"}, "method": {"name": "a slab, for the crystal as relaxed in r²SCAN", "program": "dft"}, "notes": ["Those differ slightly, which adds to the error of any difference between the runs, and can by itself fail a check.", "The remaining notes are on the crystal's structure and ground state.", "A real form can lie above another if it is made at high pressure or temperature. DFT can also misrank two forms, as r²SCAN puts rutile above anatase, and hcp Co above bcc.", "r²SCAN puts the magnetic metals Cr, Fe and Co too low in energy beside many of their compounds, so one that has been made can seem unstable, most of all where that element is among its competing phases."], "caution": "The crystal's structure or ground state is in some doubt; see the notes after the results.", "structure": {"cell": {"a": 4.587}, "sites": [["Co", "4a", 0.1138, 0.1138, 0.1138], ["Ge", "4a", 0.4103, 0.4103, 0.4103]], "relaxed_in": "r²SCAN", "starting_structure": "a calculated one from the Materials Project"}, "ground_state": {"method": "r²SCAN", "program": "dft", "energy_above_hull_meV_per_atom": 84, "magnetic_order": "antiferromagnetic", "kind_of_order_is_decided_in_this_method": false}, "notes_on_the_results": {"notes": ["The slab of (1 1 0) gave no values. A run needed more time or memory than it was given.", "The remaining notes are on the crystal's structure and ground state.", "The crystal lies 84 meV per atom above another structure of this formula, one built by analogy with a form of NiGe, in space group Pnma.", "The magnetic order is undecided, since the lowest states are too close to rank with confidence. DFT often gives a metal weak moments that the real one lacks, so this one's may not be real.", "In its magnetic order, a distortion strains the crystal by up to 0.5% and shifts atoms by up to 0.02 Å, which is averaged out in the structure that is given."]}, "run_times": {"this_calculation": ["The learned potential PET-OMat, first guess at the structure, which DFT may not use (16 atoms): 8 s on 4 vCPUs (AMD EPYC).", "The learned potential PET-OMat, screening and relaxations of candidate slabs, 3 runs (at most 96 atoms): from 2.0 min (1 face) to 3.0 min (6 faces) on 16 vCPUs (AMD EPYC), summing to 7.8 min.", "r²SCAN relaxation in a fixed cell, with its SCF unconverged, 7 runs (spin-polarised, cell with vacuum): from 23 min (32 atoms, 36 k-points) to 2.7 h (64 atoms, 24 k-points) on 16 vCPUs, summing to 9.7 h.", "r²SCAN relaxation in a fixed cell, out of memory, 2 runs (64 atoms, 24 k-points, spin-polarised, cell with vacuum): 6 s each on 32 vCPUs (AMD EPYC).", "r²SCAN relaxation in a fixed cell, 3 runs (36 k-points, spin-polarised, cell with vacuum, 5 steps): from 59 min (32 atoms) to 4.3 h (48 atoms) on 32 vCPUs, summing to 7.7 h.", "r²SCAN single point, 4 runs (spin-polarised): from 3.5 min (16 atoms, 1,053 k-points) to 5.9 min (48 atoms, 81 k-points, cell with vacuum) on 16 vCPUs (AMD EPYC), summing to 19 min.", "r²SCAN single point (32 atoms, 81 k-points, spin-polarised, cell with vacuum): 16 min on 16 vCPUs (AMD EPYC).", "Together these used 413 vCPU-hours."]}}